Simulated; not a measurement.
{"formula": "K2Se", "space_group": "Fm-3m", "property": "band gap", "method": {"name": "HSE06, without phonons or spin–orbit coupling, but for the values that name the coupling", "program": "dft", "known_error": "In our tests on 150 semiconductors to which it gave 1 to 4 eV, HSE06 missed the measured gap by 0.3 eV on average, and was up to about 1 eV too narrow in ionic ones."}, "notes": ["In our tests on 16 gaps under 4 eV, HSE06 with the coupling was 0.2 eV narrower than measured on average, and it can be 1 eV narrower in an ionic crystal."], "values": {"band_gap_eV": 3.06, "gap_type": "indirect", "valence_top_at": "X", "conduction_bottom_at": "Γ", "least_direct_gap_eV": 3.2, "least_direct_gap_at": "Γ", "band_gap_with_spin_orbit_eV": 2.97}, "structure": {"cell": {"a": 7.628}, "sites": [["K", "8c", 0.25, 0.25, 0.25], ["Se", "4a", 0, 0, 0]], "relaxed_in": "r²SCAN+rVV10", "starting_structure": "a measured one from the Crystallography Open Database"}, "ground_state": {"method": "r²SCAN+rVV10", "program": "dft", "energy_above_hull_meV_per_atom": 0, "band_gap_eV": 2.49, "magnetic_order": "none"}, "notes_on_the_results": {"notes": ["The gap with spin–orbit coupling is HSE06's, less the 0.09 eV that the coupling takes from the gap in r²SCAN on this structure."]}, "run_times": {"this_property": ["HSE06 single point with band energies (3 atoms, 5×5×5 k-mesh, bands at 4 k-points): 8 s on 16 vCPUs (AMD EPYC).", "r²SCAN single point, 2 runs (3 atoms): 5 s (5×5×5 k-mesh) and 5 s (7×7×7 k-mesh) on 4 vCPUs (AMD EPYC).", "r²SCAN single point with band energies, 2 runs (3 atoms, 5×5×5 k-mesh): 3 s (bands at 30 k-points) and 4 s (bands at 12 k-points) on 4 vCPUs (AMD EPYC).", "r²SCAN+SOC single point with band energies (3 atoms, 5×5×5 k-mesh, with a search for the band edges over many further k-points): 4 s on 4 vCPUs (AMD EPYC).", "Together these used 3.5 vCPU-minutes.", "Of these, the runs added for a study of the band edges with spin–orbit coupling (methods run: r²SCAN, r²SCAN+SOC) used 84 vCPU-seconds.", "A calculation may also rest on runs that weren't added for it."]}}